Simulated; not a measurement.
{"formula": "ScIr3Si7", "space_group": "R-3c", "property": "Bader charges", "method": {"name": "r²SCAN, with Bader's analysis of the density", "program": "our DFT code", "known_error": "In our tests on over 100 crystals, our DFT code's and VASP's mean charges of an element differed by 0.01 e in the median, and by about 0.3 e at most, in perchlorates, where our DFT code's match a calculation with all the electrons."}, "notes": ["Sites are numbered by element in the order of the structure's list, and are given only where an element's atoms differ by 0.05 e or more.", "A Bader charge is not an oxidation state: in a salt it's usually smaller, and in an alloy it also counts how the atoms share the space.", "Our own script averages the atoms' charges, and gives any maximum of the density on a bond between two like atoms of a non-metal or metalloid to those atoms.", "Electrons between the atoms, as in an electride, count as an atom's unless the density has a maximum there.", "The values leave out spin–orbit coupling."], "structure": {"cell": {"a": 7.522, "c": 19.907}, "sites": [["Sc", "6b", 0, 0, 0], ["Ir", "18e", 0.3238, 0, 0.25], ["Si", "6a", 0, 0, 0.25], ["Si", "36f", 0.0119, 0.2011, 0.1376]], "relaxed_in": "r²SCAN", "starting_structure": "a measured one from the Crystallography Open Database"}, "values": {"mean_charges_e": {"Sc": 1.73, "Ir": -2.05, "Si": 0.63}, "charges_of_unlike_sites_e": {"Si1": 0.85, "Si2": 0.59}, "mean_basin_volumes_Å3": {"Sc": 10.7, "Ir": 22.5, "Si": 12.0}}, "ground_state": {"method": "r²SCAN", "program": "our DFT code", "energy_above_hull_meV_per_atom": 0, "magnetic_order": "none"}, "run_times": {"this_property": ["Our DFT code, r²SCAN single point with Bader charges (22 atoms, 320 k-points): 23 s on 16 vCPUs (AMD EPYC)."]}}